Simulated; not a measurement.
{"formula": "C17H13ClO6", "space_group": "P-1", "property": "relaxed structure and formation energy", "method": {"name": "r²SCAN+rVV10", "program": "dft", "known_error": "On molecular and organic crystals with hydrogen in our tests, none with a Hubbard U, it put 14 formation energies 0.1 eV per atom below their measured enthalpies, and made volumes 5% too small, on average. Its competing phases and elements may have used any of our builds. Put on one zero, their energies agreed within 0.13 meV per atom in nine of ten, but about one magnetic run in fifty ended in another state."}, "notes": ["The hull is built from a list of measured and predicted phases of these elements, in the same method. Most of those were relaxed by a learned potential and then loosely by DFT, which in a few left the potential's cell as it was.", "The formation energy leaves out zero-point energy, which matters with so much hydrogen.", "The cohesive energy is relative to free atoms, and not to free molecules.", "An organic compound can lie far above the hull and still keep, since its bonds change only over high barriers.", "The groups are judged by their atoms' distances, and leave out bonds to metals.", "A label such as C1 counts that element's sites, in the structure's order.", "The formation energy is relative to graphite, H₂ molecules, O₂ molecules and Cl₂ molecules.", "Our list of phases has no other structure of this formula, so none was compared.", "In a crystal of molecules, the gap in r²SCAN+rVV10 was typically 35 to 45% narrower than by G₀W₀ in our tests."], "values": {"formation_energy_eV_per_atom": -0.354, "energy_above_hull_meV_per_atom": 214, "cohesive_energy_eV_per_atom": 5.21, "band_gap_eV": 4.01, "gap_is_direct": false, "least_direct_gap_eV": 4.05, "density_g_per_cm3": 1.71, "volume_Å3_per_atom": 9.18, "magnetic_order": "none", "covalent_groups_of_non_metals_per_formula_unit": {"C17H13ClO6": 1}, "dimensions_of_bonding": 0, "is_polar": false, "nearest_neighbours_Å": {"C–H": 1.08, "C–O": 1.19, "C–C": 1.38, "C–Cl": 1.8}, "neighbours": {"C1, C6, C10 and C16": "2 O (1 at 1.19 to 1.20 and 1 at 1.38 to 1.39 Å) and 1 C at 1.50 to 1.52 Å", "C2 and C13": "2 H at 1.09 to 1.10 Å (107 to 108° apart) and 2 C at 1.50 to 1.54 Å (C–C–C 105 to 112°)", "C3, C5, C7 and C9": "1 H at 1.09 to 1.10 Å and 3 C at 1.50 to 1.55 Å", "C4": "2 H at 1.09 Å (109° apart), 1 C at 1.50 Å and 1 Cl at 1.80 Å (C–C–Cl 113°)", "C8, C11 and C15": "3 C at 1.39 to 1.51 Å", "C12, C14 and C17": "1 H at 1.08 Å and 2 C at 1.38 to 1.40 Å (C–C–C 120 to 121°)", "H1, H2, H3, H4, H5, H6, H7, H8, H9, H10, H11, H12 and H13": "1 C at 1.08 to 1.10 Å", "O1 and O6": "2 C at 1.38 to 1.39 Å (111° apart)", "O2, O3, O4 and O5": "1 C at 1.19 to 1.20 Å", "Cl": "1 C at 1.80 Å"}, "lowest_mixture_of_other_formulas": [{"formula": "C", "share_of_atoms": 0.46}, {"formula": "(H3O)Cl·3H2O", "space_group": "P2_1", "share_of_atoms": 0.378, "formation_energy_eV_per_atom": -1.045, "structure_is_by_analogy": true}, {"formula": "H2O", "space_group": "R-3", "share_of_atoms": 0.162, "formation_energy_eV_per_atom": -1.067, "structure_is_from": "the Materials Project"}], "energy_above_that_mixture_meV_per_atom": 214}, "structure": {"cell": {"a": 6.86, "b": 9.028, "c": 11.692, "alpha": 79.39, "beta": 74.4, "gamma": 79.74}, "sites": [["C", "2i", 0.0117, 0.2325, 0.4217], ["C", "2i", 0.0292, 0.8456, 0.7616], ["C", "2i", 0.1334, 0.8243, 0.6307], ["C", "2i", 0.1416, 0.6175, 0.1973], ["C", "2i", 0.1802, 0.8726, 0.8277], ["C", "2i", 0.2353, 0.5652, 0.5957], ["C", "2i", 0.2457, 0.0332, 0.789], ["C", "2i", 0.3077, 0.4848, 0.1916], ["C", "2i", 0.3161, 0.6984, 0.6213], ["C", "2i", 0.3313, 0.077, 0.8827], ["C", "2i", 0.3605, 0.7487, 0.8181], ["C", "2i", 0.3639, 0.3967, 0.0989], ["C", "2i", 0.4096, 0.0629, 0.6727], ["C", "2i", 0.4143, 0.4524, 0.2809], ["C", "2i", 0.4202, 0.6628, 0.7233], ["C", "2i", 0.4409, 0.8601, 0.2945], ["C", "2i", 0.4729, 0.7187, 0.9051], ["H", "2i", 0.0369, 0.2571, 0.1912], ["H", "2i", 0.0961, 0.0608, 0.2356], ["H", "2i", 0.0666, 0.6342, 0.2896], ["H", "2i", 0.0989, 0.8689, 0.9223], ["H", "2i", 0.1072, 0.1144, 0.7866], ["H", "2i", 0.1712, 0.9324, 0.577], ["H", "2i", 0.2006, 0.722, 0.149], ["H", "2i", 0.281, 0.4189, 0.0294], ["H", "2i", 0.3513, 0.1351, 0.6001], ["H", "2i", 0.3671, 0.517, 0.3553], ["H", "2i", 0.4321, 0.7259, 0.5382], ["H", "2i", 0.4309, 0.7859, 0.978], ["H", "2i", 0.4954, 0.9585, 0.6396], ["O", "2i", 0.0492, 0.6154, 0.5668], ["O", "2i", 0.165, 0.1672, 0.448], ["O", "2i", 0.2695, 0.0615, 0.9892], ["O", "2i", 0.2901, 0.8107, 0.3563], ["O", "2i", 0.3098, 0.4354, 0.5933], ["O", "2i", 0.4936, 0.8554, 0.1725], ["Cl", "2i", 0.055, 0.4052, 0.8716]], "relaxed_in": "r²SCAN+rVV10", "before_relaxation": {"source": "a measured one from the Crystallography Open Database", "space_group": "P-1", "cell": {"a": 6.899, "b": 9.14, "c": 11.95, "alpha": 80.94, "beta": 75.36, "gamma": 79.61}, "sites": [["C", "2i", 0.0087, 0.2305, 0.4246], ["C", "2i", 0.0298, 0.8535, 0.755], ["C", "2i", 0.1347, 0.8284, 0.6282], ["C", "2i", 0.1486, 0.6078, 0.1955], ["C", "2i", 0.1782, 0.882, 0.822], ["C", "2i", 0.2381, 0.5705, 0.595], ["C", "2i", 0.2441, 0.0395, 0.7849], ["C", "2i", 0.3146, 0.475, 0.1911], ["C", "2i", 0.3176, 0.7037, 0.62], ["C", "2i", 0.3305, 0.0845, 0.8772], ["C", "2i", 0.3571, 0.7576, 0.8148], ["C", "2i", 0.3743, 0.3876, 0.0995], ["C", "2i", 0.4071, 0.0639, 0.673], ["C", "2i", 0.416, 0.4432, 0.2805], ["C", "2i", 0.4192, 0.6714, 0.7221], ["C", "2i", 0.4447, 0.8583, 0.2942], ["C", "2i", 0.4641, 0.7272, 0.903], ["H", "2i", 0.0331, 0.2357, 0.2054], ["H", "2i", 0.0792, 0.0597, 0.2445], ["H", "2i", 0.0918, 0.6267, 0.2775], ["H", "2i", 0.1048, 0.8789, 0.9058], ["H", "2i", 0.1206, 0.1131, 0.7772], ["H", "2i", 0.1755, 0.9237, 0.5823], ["H", "2i", 0.207, 0.6975, 0.1526], ["H", "2i", 0.304, 0.4066, 0.0386], ["H", "2i", 0.3475, 0.1268, 0.6112], ["H", "2i", 0.3726, 0.5003, 0.3446], ["H", "2i", 0.4219, 0.7337, 0.5491], ["H", "2i", 0.425, 0.7865, 0.9658], ["H", "2i", 0.4742, 0.967, 0.6448], ["O", "2i", 0.0529, 0.6188, 0.5648], ["O", "2i", 0.1605, 0.1672, 0.4516], ["O", "2i", 0.2697, 0.0737, 0.98], ["O", "2i", 0.298, 0.8102, 0.3535], ["O", "2i", 0.3118, 0.4425, 0.5941], ["O", "2i", 0.4947, 0.8519, 0.1752], ["Cl", "2i", 0.0513, 0.42, 0.8663]]}}, "measured": ["Measured at 173 K: a = 6.899 Å, b = 9.140 Å, c = 11.950 Å, α = 80.94°, β = 75.36° and γ = 79.61° (Guo et al., Acta Crystallographica E, 2013; COD 2238298). The relaxed volume is 4.6% smaller. In the measured cell, the relaxed fractional coordinates put every atom but H within 0.15 Å of its measured place, and every H within 0.24 Å. A measured place of H is often rough, above all where it was found with X-rays, which hardly see H and put it too near the atom that it is bonded to."], "notes_on_the_results": {"notes": ["DFT reaches this structure both by itself and after a learned potential has taken the relaxation's first steps. No distortion of lower symmetry was looked for, except any that an order of spins or orbitals brings, so the crystal may be unstable against one.", "The strongest bonds, judged by their lengths, form separate C₁₇H₁₃O₆Cl groups, and the shortest contact between those is H–H at 2.24 Å. Between atoms other than H it is C–O at 2.86 Å.", "No moments survive from a start with parallel spins.", "The band gap is indirect, from the zone-boundary point k = (0.5, 0, 0.5) to the zone-boundary point k = (0, 0.5, 0.5). The least direct gap lies at a point near k = (−0.05, 0.32, 0.26). Here k is in the reciprocal axes of the conventional cell."]}, "run_times": {"relaxation_and_ground_state": ["The learned potential PET-MAD, first guess at the structure, which DFT may not use (74 atoms): 39 s on 4 vCPUs (Intel Xeon).", "r²SCAN+rVV10 single point, 2 runs (74 atoms, 18 k-points, spin-polarised): 35 to 40 s each on 16 vCPUs (Intel Xeon).", "r²SCAN+rVV10 relaxation, 5 runs (74 atoms): from 13 s (18 k-points, 2 steps) to 80 s (18 k-points, 13 steps) on 16 vCPUs (Intel Xeon), summing to 3.9 min.", "r²SCAN+rVV10 single point with band energies, 3 runs (74 atoms, 18 k-points): from 17 s (bands at 67 k-points) to 74 s (bands at 55 k-points) on 16 vCPUs, summing to 2.1 min.", "Together these used 2.0 vCPU-hours."]}}